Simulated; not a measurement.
{"material": "amorphous Si₅₈Mg₃₄Ca₈ oxynitride with 24% N", "nominal_atomic_percent": {"Ca": 3.32, "Mg": 14.1, "N": 14.04, "O": 44.47, "Si": 24.06}, "how_its_cells_were_made": "The learned potential PET-MAD-S 1.6 cooled 6 melts of about 100 atoms (starting temperature 3700 to 4100 K) at 81 to 90 K/ps, with its pressure corrected to DFT's, to 45% of their starting temperature, and then to 300 K in a few ps. VASP, in r²SCAN+rVV10 without spin, then relaxed each glass's atoms and volume at 0 K. Springs kept the hot anions from pairing. So fast a quench leaves more disorder than a real glass has, and the composition may really crystallise or unmix.", "cell": "Number 4 of 6. One cell's values scatter about the glass's.", "atoms_in_the_cell": {"Ca": 3, "Mg": 14, "N": 14, "O": 44, "Si": 24}, "structure": {"method": "A learned potential's quench, last relaxed in r²SCAN+rVV10 by our DFT code.", "cubic_cell_side_angstrom": 10.769, "positions_angstrom": {"Ca": [[3.56, 7.32, 4.19], [1.06, 2.51, 10.13], [7.66, 7.23, 6.59]], "Mg": [[10.29, 0.24, 1.99], [6.07, 10.04, 3.62], [1.56, 5.29, 1.93], [1.43, 5.63, 8.88], [7.29, 10.2, 6.49], [6.76, 6.8, 2.11], [5.76, 2.23, 2.97], [2.33, 8.44, 9.03], [7.61, 10.41, 1.27], [5.02, 9.25, 8.35], [4.43, 10.64, 0.91], [8.74, 1.67, 7.52], [2.69, 0.43, 3.42], [6.49, 3.97, 8.55]], "N": [[6.6, 3.55, 1.6], [5.49, 0.48, 5.48], [5.31, 5.07, 10.1], [3.72, 2.82, 3.48], [1.07, 8.95, 10.62], [2.63, 6.02, 0.19], [5.72, 5.98, 7.64], [5.12, 3.34, 6.9], [8.45, 3.51, 10.25], [2.9, 4.25, 8.74], [4.26, 7.67, 9.63], [8.51, 3.65, 7.45], [3.89, 3.48, 0.63], [6.74, 1.2, 7.81]], "O": [[10.64, 5.82, 3.23], [7.68, 0.89, 10.41], [4.31, 8.67, 6.08], [8.72, 10.66, 3.09], [5.8, 2.55, 9.84], [7.52, 9.06, 4.85], [7.22, 2.47, 5.45], [9.88, 8.34, 3.61], [3.09, 10.0, 8.16], [7.95, 5.81, 0.73], [9.99, 9.53, 8.75], [0.38, 9.14, 6.43], [6.76, 8.88, 7.67], [9.88, 1.67, 9.06], [10.04, 1.74, 0.85], [0.02, 4.38, 9.15], [4.51, 5.25, 5.05], [5.94, 0.45, 2.08], [9.4, 9.88, 0.62], [8.47, 5.75, 8.87], [1.25, 7.34, 4.98], [9.55, 7.54, 10.36], [6.99, 5.02, 5.65], [4.06, 9.77, 3.78], [3.3, 8.83, 1.12], [7.33, 8.69, 2.37], [9.21, 4.06, 2.16], [1.4, 7.61, 2.4], [2.66, 3.73, 5.95], [0.85, 0.58, 7.54], [3.08, 1.79, 7.77], [2.53, 5.28, 3.61], [9.86, 6.78, 6.41], [4.85, 6.94, 1.73], [3.07, 1.13, 1.57], [1.44, 7.17, 7.75], [1.25, 10.18, 2.43], [9.26, 4.1, 4.76], [7.97, 6.09, 3.45], [5.32, 10.66, 9.91], [2.76, 0.17, 5.67], [1.53, 3.34, 1.6], [6.8, 7.37, 9.9], [9.17, 0.09, 6.6]], "Si": [[3.39, 3.35, 7.39], [5.98, 1.83, 6.41], [9.23, 4.28, 8.85], [3.84, 7.29, 0.51], [0.34, 7.33, 3.63], [2.43, 0.39, 7.29], [9.17, 5.07, 3.44], [3.3, 4.18, 4.47], [8.46, 9.12, 3.53], [10.43, 10.22, 7.35], [3.55, 4.74, 10.24], [5.53, 3.64, 0.32], [10.2, 9.04, 10.29], [5.5, 5.0, 6.33], [8.06, 4.16, 1.03], [3.01, 2.74, 1.88], [6.32, 1.04, 9.43], [9.03, 1.87, 10.4], [8.23, 6.69, 10.15], [0.47, 7.51, 6.48], [4.2, 10.1, 5.41], [5.5, 6.58, 9.2], [1.66, 8.98, 1.41], [8.1, 3.85, 5.84]]}}, "density": {"method": "The volume that VASP's r²SCAN+rVV10 gave after the learned potential's quench.", "known_error": "It was 4% from the measured density (root mean square) in 45 oxide glasses and dense films.", "g_per_cm3": 2.7}, "thermal_conductivity": {"method": "Calculated by the harmonic theory of Allen and Feldman, in r²SCAN+rVV10 without spin, by our plane-wave PAW DFT code. That relaxed the cell's atoms again at its volume, to 0.003 eV/Å, and found its force constants by perturbation theory, at 500 eV and Γ. They were interpolated to 4×4×4 wavevectors, with the long-ranged forces of the Born charges. A mode's diffusivity sums its couplings to the others by the heat flux, and we gave that sum's delta function a Gaussian's standard deviation of 1.4 meV, which is four spacings of the lower half of the modes. The modes have Bose–Einstein statistics, and the structure is frozen at every temperature. Anharmonicity, the long free paths of sound waves, any electrons' heat and a film's interfaces are left out.", "known_error": "It usually reads low, and it failed its check on films. For about 55 bulk oxide glasses at room temperature, it gave a median 0.8 of the measured value, and 0.65 to 1.1 for eight in ten. About a quarter of those were measured as diffusivities, which we multiplied by our own heat capacities. For 19 oxide and nitride films the median was 0.8 too, but that range was 0.5 to 1.6, and it predicted the changes between one laboratory's films no better than assuming none. In–Zn and In–Ga–Zn oxides read 0.45 to 0.75, and no oxide of Hf or Zr could be checked. Other temperatures are nearly unchecked, and the cold values can be much lower still, as Si₃N₄'s was at 100 K.", "at_300_k_w_per_m_k": 1.01, "along_x_y_and_z_at_300_k_w_per_m_k": [0.97, 0.995, 1.06], "by_temperature_w_per_m_k": {"100 K": 0.474, "150 K": 0.687, "200 K": 0.833, "250 K": 0.935, "300 K": 1.01, "400 K": 1.1, "500 K": 1.16, "600 K": 1.2}}, "dielectric_response": {"method": "Perturbation theory in r²SCAN+rVV10 by our DFT code, on a shifted 2×2×2 mesh, with the ions' part from the harmonic modes at Γ. One soft mode can dominate that part in a cell.", "known_error": "These weren't themselves checked against measurements. In 356 oxide cells both constants were a median 2% above those of a method in VASP, whose static constant erred by about 25% against measured oxides. That one was 1.6 to 1.8 times too high for five of nine films with much La or Zr, and only 0.4 to 0.6 of the four highest measured constants, those of Nb₂O₅, SrTa₂O₆, LaLuO₃ and a bismuth borate.", "electronic_dielectric_constant": 2.82, "static_dielectric_constant": 8.1, "mean_born_charges_e": {"Ca": 2.42, "Mg": 1.99, "N": -2.15, "O": -1.78, "Si": 3.06}}, "run_times": ["r²SCAN+rVV10 relaxation, perturbation theory with a field and Allen–Feldman sums in our DFT code (99 atoms): 434 s on 16 vCPUs (AMD EPYC)."]}